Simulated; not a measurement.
{"formula": "TiVB2", "space_group": "Amm2", "property": "plasma frequency and Fermi velocity", "method": {"name": "r²SCAN", "program": "The DFT code and BoltzTraP2 26.3.1", "known_error": "In our tests on 28 metals, its plasma frequencies missed the measured ones by 13% in the median and were mostly too high, most of all in the magnets Fe and FeSn, at 1.7 and 2.6 times the measured."}, "notes": ["BoltzTraP2 interpolated the bands from 808 irreducible k-points. The sums over the Fermi surface are at 300 K, without spin–orbit coupling. The plasma frequency is Drude's, unscreened. All electrons are taken to have one mean free path λ, which isn't calculated. Correlations that make electrons heavier are left out."], "structure": {"cell": {"a": 2.998, "b": 3.134, "c": 8.284}, "sites": [["Ti", "2a", 0, 0, 0], ["V", "2b", 0.5, 0, 0.2926], ["B", "2a", 0, 0, 0.712], ["B", "2b", 0.5, 0, 0.5937]], "relaxed_in": "r²SCAN", "starting_structure": "a calculated one, made by putting other elements into a structure from the Materials Project or the Crystallography Open Database and relaxing it with the learned potential PET-OMat"}, "values": {"plasma_frequency_eV": 4.5, "rms_fermi_velocity_1e5_m_per_s": 3.98, "resistivity_times_mean_free_path_1e-16_ohm_m2": 10.2, "lowest_plasma_frequency_eV": 3.6, "highest_plasma_frequency_eV": 5.9, "resistivity_times_mean_free_path_along_best_axis_1e-16_ohm_m2": 6.18, "resistivity_times_mean_free_path_along_worst_axis_1e-16_ohm_m2": 15.2}, "ground_state": {"method": "r²SCAN", "program": "dft", "energy_above_hull_meV_per_atom": 17, "magnetic_order": "none"}, "notes_on_the_results": {"notes": ["The plasma frequency is 5.90 eV along a, 3.61 along c and 3.60 along b, with a root mean square of 4.50. On their own k-mesh, these sums have 0.48 states per eV and atom at the Fermi level.", "The resistivity times λ is 6.18 × 10⁻¹⁶ Ω m² along a, 14.8 along c and 15.2 along b, with a harmonic mean of 10.2."]}, "run_times": {"this_property": ["r²SCAN single point with band energies, 3 runs (4 atoms, 1,200 k-points): from 9 s (bands at 288 k-points) to 15 s (bands at 808 k-points) on 4 vCPUs (AMD EPYC), summing to 34 s.", "BoltzTraP2, band interpolation and Boltzmann transport, 2 runs (4 atoms, 3 bands): 3 s (288 irreducible k-points) and 6 s (808 irreducible k-points) on 4 vCPUs (AMD EPYC).", "Together these used 2.9 vCPU-minutes."]}}